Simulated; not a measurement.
{"formula": "Ba4InPu3O12", "space_group": "Im-3m", "property": "magnetic ground state among collinear orders", "method": {"name": "r²SCAN", "program": "dft", "known_error": "On compounds of Ce, Yb and the actinides in our tests, it told rightly whether a magnet has a net moment or is an antiferromagnet in 29 of 41, and gave moments to 30 of 43 that have no magnetic order."}, "notes": ["The moments are spins alone, and a site's is that within a sphere whose radius is about 0.4 of its atom's shortest bond.", "A label such as O1 counts that element's sites, in the structure's order.", "The values with spin–orbit coupling rest on a further run, with no atom moved and the spins started along c. All the others leave it out. A small change in an actinide's spin doesn't show that the coupling matters little.", "The polarisation is averaged over about 0.1 eV.", "A partly filled 5f shell has several states in r²SCAN, and a calculation can end in one that is up to 0.1 eV per atom above the lowest, with another gap and another ranking of the magnetic orders.", "The moments on plutonium are the spins alone, without the orbital moment, which opposes the spin and is usually as large or larger. The real moments on plutonium, and their order, may be quite different, or they may vanish.", "r²SCAN can give a metal moments that are too large, or that the real one lacks, and can choose the wrong order."], "caution": "Some of these results are doubtful; see the notes after them.", "values": {"magnetic_order": "ferromagnetic", "kind_of_order_is_decided_in_this_method": true, "net_moment_μB_per_formula_unit": 11.0, "magnetisation_T": 0.39, "site_moments_μB": {"Pu": 3.28, "O1": -0.06, "O2": -0.04}, "spin_polarisation_at_fermi_level_percent": 100, "whole_band_gap_of_the_insulating_spin_eV": 3.73, "with_spin_orbit": {"sizes_of_spin_moments_μB": {"Pu": 3.1}, "net_spin_moment_μB_per_formula_unit": 10.52}, "without_it_on_the_same_k_points": {"sizes_of_spin_moments_μB": {"Pu": 3.28}, "net_spin_moment_μB_per_formula_unit": 11.0}, "list_of_orders_from_another_structure_or_filling": [{"order": "parallel spins", "energy_meV_per_magnetic_atom": 0}, {"order": "spins opposed in all of the Pu–Pu pairs at 4.34 Å", "energy_meV_per_magnetic_atom": 19.0}, {"order": "spins opposed in 2/3 of the Pu–Pu pairs at 4.34 Å", "energy_meV_per_magnetic_atom": 26}, {"order": "spins opposed in 1/3 of the Pu–Pu pairs at 4.34 Å", "energy_meV_per_magnetic_atom": 38}]}, "structure": {"cell": {"a": 8.68}, "sites": [["Ba", "8c", 0.25, 0.25, 0.25], ["In", "2a", 0, 0, 0], ["Pu", "6b", 0, 0.5, 0.5], ["O", "12d", 0.25, 0, 0.5], ["O", "12e", 0.2515, 0, 0]], "relaxed_in": "r²SCAN", "starting_structure": "a calculated one from the Alexandria database"}, "ground_state": {"method": "r²SCAN", "program": "dft", "energy_above_hull_meV_per_atom": 32}, "notes_on_the_results": {"notes": ["By their coarse meshes of k-points, the list's energies can be several meV off.", "The runs in the list of orders had another structure, spin state or filling of the orbitals than the ground state, so their energies don't measure the coupling of its spins.", "The pairs that O bridges at over 140° are Pu–O–Pu at 4.34 Å (180°).", "This is the lowest state found from 16 collinear starts. The list's distances and energies, per Pu, are from rougher runs with fewer k-points, on one structure close to the final one. With the two compared states relaxed and with the full k-points, the best other state lies 18.1 meV per Pu higher.", "Parallel spins gain 95 meV per Pu on leaving the crystal's symmetry, under which the electrons share a degenerate level's orbitals equally. That comes from filling some of those orbitals rather than others, together with the distortion, and mostly from the filling if the atoms hardly move.", "Spin–orbit coupling, which the search of orders leaves out, splits an f shell's levels by itself, so the real crystal may gain nothing by distorting.", "A distortion to a lower symmetry strains the crystal by up to 0.2% and shifts atoms by up to 0.01 Å, which is averaged out in the structure that is given.", "The ground state's Fermi level lies about 0.2 eV below a gap of about 0.4 eV, with 1 hole between them for every 20 atoms. It is a half-metal, with its gap in the minority spin. r²SCAN puts the filled 5f levels of plutonium too high and the empty ones too low, which can close a gap, and then makes its magnetic order and spin polarisation unreliable. Such salts are usually insulators, so the real crystal may well have a gap."]}}